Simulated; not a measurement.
{"formula": "C6H16Ag2Br4N2", "space_group": "P2_1/c", "property": "effective masses", "method": {"name": "r²SCAN+rVV10 without spin–orbit coupling or phonons, as the bare bands' conductivity masses, averaged over each edge's carriers at 300 K", "program": "The DFT code and BoltzTraP2 26.3.1", "known_error": "We have no test on bands as narrow as its holes', whose masses depend strongly on the functional, and whose real carriers often hop as small polarons, while in our tests the electrons' masses of 12 semiconductors were 8% off HSE06's."}, "notes": ["The layers lie in the bc plane.", "A carrier's mass is the harmonic mean over directions.", "The distance to the next band is the least at one k-point, among the states within 0.1 eV of the edge.", "Coordinates of k are in the reciprocal axes of the conventional cell.", "The remaining notes are on the crystal's structure and ground state.", "r²SCAN+rVV10 puts Cu's and Ag's filled d levels too high, so such a compound's gap is typically 0.6 to 1.1 eV too narrow, and can close."], "values": {"electron_mass_mₑ": 0.73, "electron_masses_by_direction_mₑ": {"at 13° from c": 0.64, "along b": 0.74, "at 13° from the normal to the bc plane": 0.86}, "electron_mass_within_layers_mₑ": 0.69, "electron_density_of_states_mass_mₑ": 0.72, "effective_density_of_conduction_states_at_300_K_per_cm3": 1.5e+19, "conduction_bottom_at": "Γ", "distance_to_the_next_conduction_band_eV": 0.66, "hole_mass_mₑ": 4.5, "hole_masses_by_direction_mₑ": {"along b": 2.5, "at 3° from c": 4.0, "at 3° from the normal to the bc plane": 46}, "hole_mass_within_layers_mₑ": 3.1, "hole_density_of_states_mass_mₑ": 6.3, "effective_density_of_valence_states_at_300_K_per_cm3": 4e+20, "valence_top_at": "near k = (0.25, 0, 0.03)", "distance_to_the_next_valence_band_eV": 0.0}, "structure": {"cell": {"a": 7.755, "b": 7.99, "c": 12.846, "beta": 118.58}, "sites": [["Ag", "4e", 0.0133, 0.0318, 0.3928], ["C", "4e", 0.2554, 0.063, 0.108], ["C", "4e", 0.4145, 0.0044, 0.0804], ["C", "4e", 0.4692, 0.6498, 0.4297], ["N", "4e", 0.3227, 0.5912, 0.4656], ["H", "4e", 0.1511, 0.1445, 0.0377], ["H", "4e", 0.1779, 0.5435, 0.6196], ["H", "4e", 0.2166, 0.5174, 0.3993], ["H", "4e", 0.2559, 0.6962, 0.4773], ["H", "4e", 0.3203, 0.1337, 0.1905], ["H", "4e", 0.3894, 0.7124, 0.3442], ["H", "4e", 0.4362, 0.2409, 0.0042], ["H", "4e", 0.487, 0.0843, 0.8525], ["Br", "4e", 0.0531, 0.2067, 0.7747], ["Br", "4e", 0.3266, 0.5574, 0.0964]], "relaxed_in": "r²SCAN+rVV10", "starting_structure": "a measured one from the Crystallography Open Database"}, "ground_state": {"method": "r²SCAN+rVV10", "program": "dft", "energy_above_hull_meV_per_atom": 76, "magnetic_order": "none"}, "notes_on_the_results": {"notes": ["The valence band comes within 0.02 eV of its top at Γ too."]}, "run_times": {"this_property": ["r²SCAN+rVV10 single point with band energies, 7 runs (60 atoms, 18 k-points): from 13 s (bands at 5 k-points) to 93 s (bands at 320 k-points) on 16 vCPUs (AMD EPYC), summing to 4.8 min.", "BoltzTraP2, band interpolation and Boltzmann transport (60 atoms, 8 bands, 409 irreducible k-points): 11 s on 4 vCPUs (Intel Xeon).", "Together these used 77 vCPU-minutes."]}}